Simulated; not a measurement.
{"formula": "K3InF6", "space_group": "Pn-3", "property": "effective masses", "method": {"name": "r²SCAN without spin–orbit coupling or phonons, as the bare bands' conductivity masses, averaged over each edge's carriers at 300 K", "program": "The DFT code and BoltzTraP2 26.3.1", "known_error": "We have no test on bands as narrow as its holes', whose masses depend strongly on the functional, and whose real carriers often hop as small polarons, while in our tests the electrons' masses of 12 semiconductors were 8% off HSE06's."}, "notes": ["The distance to the next band is the least at one k-point, among the states within 0.1 eV of the edge.", "The remaining notes are on the crystal's structure and ground state.", "The gap of a halide in r²SCAN is typically 25 to 35% too narrow, by our tests."], "structure": {"origin_choice": 2, "cell": {"a": 8.966}, "sites": [["K", "2a", 0.25, 0.25, 0.25], ["K", "4b", 0, 0, 0], ["K", "6d", 0.25, 0.75, 0.75], ["In", "4c", 0.5, 0.5, 0.5], ["F", "24h", 0.0389, 0.5499, 0.7769]], "relaxed_in": "r²SCAN", "starting_structure": "a calculated one from the Materials Project"}, "values": {"electron_mass_mₑ": 0.62, "electron_density_of_states_mass_mₑ": 0.61, "effective_density_of_conduction_states_at_300_K_per_cm3": 1.2e+19, "conduction_bottom_at": "Γ", "distance_to_the_next_conduction_band_eV": 1.26, "hole_mass_mₑ": 8.2, "hole_density_of_states_mass_mₑ": 21, "effective_density_of_valence_states_at_300_K_per_cm3": 2.5e+21, "valence_top_at": "R", "distance_to_the_next_valence_band_eV": 0.0}, "ground_state": {"method": "r²SCAN", "program": "dft", "energy_above_hull_meV_per_atom": 19, "magnetic_order": "none"}, "notes_on_the_results": {"notes": ["Three bands meet at the valence top, to within 5 meV.", "The remaining notes are on the crystal's structure and ground state.", "The crystal's relaxation began in space group Fd-3 with 80 atoms in the primitive cell, and ended within 0.03 Å of the higher symmetry of space group Pn-3.", "The crystal lies 19 meV per atom above another structure of this formula, one from OQMD in space group P2_1/c."]}, "run_times": {"this_property": ["r²SCAN single point with band energies, 5 runs (40 atoms, 3×3×3 k-mesh): from 8 s (bands at 11 k-points) to 2.1 min (bands at 320 k-points) on 16 vCPUs, summing to 4.3 min.", "r²SCAN single point with band energies (40 atoms, 3×3×3 k-mesh, bands at 1 k-point): 9 s on 4 vCPUs (AMD EPYC).", "BoltzTraP2, band interpolation and Boltzmann transport (40 atoms, 33 bands, 103 irreducible k-points): 6 s on 4 vCPUs (Intel Xeon).", "Together these used 69 vCPU-minutes."]}}